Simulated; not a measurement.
{"formula": "CaPuTe2", "space_group": "P-3m1", "property": "magnetic ground state among collinear orders", "method": {"name": "r²SCAN+rVV10", "program": "dft", "known_error": "On compounds of Ce, Yb and the actinides in our tests, it told rightly whether a magnet has a net moment or is an antiferromagnet in 29 of 41, and gave moments to 30 of 43 that have no magnetic order."}, "notes": ["The moments are spins alone, and a site's is that within a sphere whose radius is about 0.4 of its atom's shortest bond.", "A label such as Pu1 counts that element's sites, in the structure's order.", "The values with spin–orbit coupling rest on a further run, with no atom moved and the spins started along c. All the others leave it out. A small change in an actinide's spin doesn't show that the coupling matters little.", "The polarisation is averaged over about 0.1 eV.", "A partly filled 5f shell has several states in r²SCAN, and a calculation can end in one that is up to 0.1 eV per atom above the lowest, with another gap and another ranking of the magnetic orders. In our tests, r²SCAN's volumes for metals with moments on plutonium ran from 6% too small to 10% too large.", "The moments on plutonium are the spins alone, without the orbital moment, which opposes the spin and is usually as large or larger. The real moments on plutonium, and their order, may be quite different, and in many such metals they vanish. With five 5f electrons plutonium's real moment is about 1 μB at most, and with six it is zero, so a larger spin here doesn't mean a larger real moment.", "DFT can miss strong correlation in the 5f bands of plutonium, so the real states at the Fermi level may be quite different.", "r²SCAN+rVV10 can give a metal moments that are too large, or that the real one lacks, and can choose the wrong order."], "caution": "Some of these results are doubtful; see the notes after them.", "structure": {"cell": {"a": 4.463, "c": 22.053}, "sites": [["Ca", "1a", 0, 0, 0], ["Ca", "2d", "1/3", "2/3", 0.1662], ["Pu", "1b", 0, 0, 0.5], ["Pu", "2d", "1/3", "2/3", 0.6653], ["Te", "2c", 0, 0, 0.2494], ["Te", "2d", "1/3", "2/3", 0.4172], ["Te", "2d", "1/3", "2/3", 0.9166]], "relaxed_in": "r²SCAN+rVV10", "starting_structure": "a calculated one from the Alexandria database"}, "values": {"magnetic_order": "ferromagnetic", "kind_of_order_is_decided_in_this_method": false, "net_moment_μB_per_formula_unit": 5.87, "magnetisation_T": 0.54, "site_moments_μB": {"Pu1": 5.37, "Pu2": 5.38, "Te1": -0.04, "Te2": -0.08}, "spin_polarisation_at_fermi_level_percent": 67, "with_spin_orbit": {"sizes_of_spin_moments_μB": {"Pu": 5.18}, "net_spin_moment_μB_per_formula_unit": 5.72}, "without_it_on_the_same_k_points": {"sizes_of_spin_moments_μB": {"Pu": 5.39}, "net_spin_moment_μB_per_formula_unit": 5.92}, "list_of_orders": [{"order": "spins opposed in none of the Pu1–Pu1 pairs at 4.46 Å, none of the Pu1–Pu2 pairs at 4.46 Å, none at 6.31 Å and all of the Pu2–Pu2 pairs at 14.99 Å", "energy_meV_per_magnetic_atom": -0.2}, {"order": "parallel spins", "energy_meV_per_magnetic_atom": 0}, {"order": "spins opposed in none of the Pu1–Pu1 pairs at 4.46 Å, half of the Pu1–Pu2 pairs at 4.46 Å, half at 6.31 Å and all of the Pu2–Pu2 pairs at 14.99 Å", "energy_meV_per_magnetic_atom": 10.9}, {"order": "spins opposed in none of the Pu1–Pu1 pairs at 4.46 Å, all of the Pu1–Pu2 pairs at 4.46 Å, all at 6.31 Å and all of the Pu2–Pu2 pairs at 14.99 Å", "energy_meV_per_magnetic_atom": 43}]}, "ground_state": {"method": "r²SCAN+rVV10", "program": "dft", "energy_above_hull_meV_per_atom": 0}, "notes_on_the_results": {"notes": ["By their coarse meshes of k-points, the list's energies can be several meV off.", "The magnetic order is undecided, since the lowest states are too close to rank with confidence. One of them has opposed spins and no net moment, and the values are for another. The pairs that Te bridges at over 140° are Pu–Te–Pu at 6.31 Å (180°).", "This is the lowest state found from 11 collinear starts. The list's distances and energies, per Pu, are from rougher runs with fewer k-points, on the structure relaxed from parallel spins. With the full k-points, and relaxed only where that promised a gain, the best other state lies within 0.1 meV per Pu of it. The list leaves out further states, from +29 up.", "Spin–orbit coupling takes the ground state's density of states at the Fermi level from 0.32 to 0.45 per eV per atom."]}}